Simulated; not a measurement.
{"formula": "La2RhAu3Sn4", "space_group": "P-4m2", "property": "plasma frequency and Fermi velocity", "method": {"name": "r²SCAN", "program": "The DFT code and BoltzTraP2 26.3.1", "known_error": "In our tests on 28 metals, its plasma frequencies missed the measured ones by 13% in the median and were mostly too high, most of all in the magnets Fe and FeSn, at 1.7 and 2.6 times the measured."}, "notes": ["BoltzTraP2 interpolated the bands from 1440 irreducible k-points. The sums over the Fermi surface are at 300 K, without spin–orbit coupling. The plasma frequency is Drude's, unscreened. All electrons are taken to have one mean free path λ, which isn't calculated. Correlations that make electrons heavier are left out."], "structure": {"cell": {"a": 4.621, "c": 11.183}, "sites": [["La", "2g", 0, 0.5, 0.2318], ["Rh", "1a", 0, 0, 0], ["Au", "1b", 0.5, 0.5, 0], ["Au", "2g", 0, 0.5, 0.6409], ["Sn", "1c", 0.5, 0.5, 0.5], ["Sn", "1d", 0, 0, 0.5], ["Sn", "2g", 0, 0.5, 0.8783]], "relaxed_in": "r²SCAN", "starting_structure": "a calculated one from the Alexandria database"}, "values": {"plasma_frequency_eV": 4.19, "rms_fermi_velocity_1e5_m_per_s": 5.75, "resistivity_times_mean_free_path_1e-16_ohm_m2": 17.0, "lowest_plasma_frequency_eV": 3.46, "highest_plasma_frequency_eV": 4.51, "resistivity_times_mean_free_path_along_best_axis_1e-16_ohm_m2": 14.9, "resistivity_times_mean_free_path_along_worst_axis_1e-16_ohm_m2": 23.8}, "ground_state": {"method": "r²SCAN", "program": "dft", "energy_above_hull_meV_per_atom": 53, "magnetic_order": "none"}, "notes_on_the_results": {"notes": ["The plasma frequency is 4.51 eV in the ab plane and 3.46 along c, with a root mean square of 4.19. On their own k-mesh, these sums have 0.48 states per eV and atom at the Fermi level.", "The resistivity times λ is 14.9 × 10⁻¹⁶ Ω m² in the ab plane and 23.8 along c, with a harmonic mean of 17.0."]}, "run_times": {"this_property": ["r²SCAN single point with band energies (10 atoms, 196 k-points, bands at 40 k-points): 31 s on 4 vCPUs (Intel Xeon).", "r²SCAN single point with band energies, 8 runs (10 atoms, 196 k-points): from 22 s (bands at 93 k-points) to 96 s (bands at 1,440 k-points) on 16 vCPUs (Intel Xeon), summing to 6.6 min.", "BoltzTraP2, band interpolation and Boltzmann transport, 5 runs (10 atoms): from 3 s (5 bands, 40 irreducible k-points) to 16 s (6 bands, 1,440 irreducible k-points) on 4 vCPUs (AMD EPYC), summing to 34 s.", "Together these used 1.8 vCPU-hours."]}}